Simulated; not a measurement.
{"formula": "K2Si4O9", "space_group": "P6_3/m", "property": "relaxed structure and ground state", "method": {"name": "PBE0", "program": "dft", "in_general": "The crystal is relaxed with density functional theory in a plane-wave PAW code, using PBE0, a hybrid functional with a quarter of exact exchange, with spin. DFT starts from a learned potential's guess (PET-MAD or PET-OMat) where that lies near the starting structure, and from the starting structure too where the guess goes far. A few collinear magnetic orders are tried wherever a moment survives, and the relaxation keeps the starting symmetry unless such an order lowers it. All this is at 0 K, for perfectly ordered crystals, without zero-point energy, spin–orbit coupling, a Hubbard U or long-range dispersion forces. Here r²SCAN relaxes each crystal first and searches its magnetic orders. PBE0 then relaxes it again on a coarser k-mesh, and its energy is corrected to the usual mesh by the change that r²SCAN shows between the two. In HSE06, where we tested it, that leaves an error of about 2 meV per atom in an insulator, and up to 20 in a metal. Where both functionals give a crystal no moments and a gap of over 0.15 eV, and r²SCAN shows that the coarser mesh displaces its structure, that is corrected in the same way."}, "structure": {"cell": {"a": 6.636, "c": 9.534}, "sites": [["K", "4f", "1/3", "2/3", 0.0578], ["Si", "2b", 0, 0, 0], ["Si", "6h", 0.3657, 0.1333, 0.25], ["O", "6h", 0.4932, 0.419, 0.25], ["O", "12i", 0.0254, 0.793, 0.6062]], "relaxed_in": "PBE0", "starting_structure": "a measured one from the Crystallography Open Database", "before_relaxation": {"space_group": "P6_3/m", "cell": {"a": 6.612, "c": 9.51}, "sites": [["K", "4f", "1/3", "2/3", 0.0578], ["Si", "2b", 0, 0, 0], ["Si", "6h", 0.3653, 0.1319, 0.25], ["O", "6h", 0.4915, 0.4181, 0.25], ["O", "12i", 0.023, 0.7909, 0.6061]]}}, "values": {"volume_Å3_per_atom": 12.12, "density_g_per_cm3": 3.06, "formation_energy_eV_per_atom": -2.739, "band_gap_eV": 7.35, "least_direct_gap_eV": 7.71, "magnetic_order": "none"}, "measured": ["Measured at an unlisted temperature: a = 6.612 Å and c = 9.510 Å (Swanson and Prewitt, American Mineralogist 68, 581, 1983; COD 9000877). That crystal was made under high pressure. The relaxed volume is 1.0% larger. In the measured cell, the relaxed fractional coordinates put every atom within 0.02 Å of its measured place."], "notes_on_the_results": {"notes": ["Relaxed K₂Si₄O₉: space group P6_3/m, 30 atoms in the primitive cell, 12.12 Å³ per atom, 3.06 g/cm³", "Neighbours: K has 12 O at 2.81 to 3.30 Å. Si1 has 6 O at 1.78 Å [SiO₆ octahedron]. Si2 has 4 O (2 at 1.59, 1 at 1.64 and 1 at 1.66 Å) [SiO₄ tetrahedron, angles 104 to 119°]. O1 has 2 Si at 1.64 and 1.66 Å (135° apart) and 4 K (2 at 2.99 and 2 at 3.30 Å). O2 has 2 Si at 1.59 and 1.78 Å (142° apart) and 2 K at 2.81 and 3.01 Å. The shortest Si–Si distance is 3.05 Å, K–Si 3.42 Å and K–K 3.66 Å.", "Formation energy: −2.739 eV per atom, from bcc K (space group Im-3m), Si (space group Fd-3m) and O₂ molecules.", "Magnetism: no moments.", "r²SCAN had relaxed the crystal to 12.04 Å³ per atom.", "Band gap (PBE0): 7.35 eV, indirect, from M to Γ. The least direct gap is 7.71 eV, at Γ. On this structure r²SCAN's gap is 5.52 eV, and its least direct gap is 5.85 eV."]}, "run_times": {"this_calculation": ["The learned potential PET-MAD, first guess at the structure, which DFT may not use (30 atoms): 11 s on 4 vCPUs (AMD EPYC).", "r²SCAN single point, 2 runs (30 atoms): 6 s (18 k-points) and 12 s (48 k-points, spin-polarised) on 4 vCPUs (AMD EPYC).", "r²SCAN single point, 2 runs (30 atoms, 144 k-points): 5 to 7 s each on 16 vCPUs (AMD EPYC).", "r²SCAN relaxation (30 atoms, 48 k-points, 4 steps): 14 s on 4 vCPUs (Intel Xeon 6975P-C).", "PBE0 relaxation (30 atoms, 18 k-points, 5 steps): 1.9 min on 16 vCPUs (Intel Xeon).", "r²SCAN single point with band energies, 3 runs (30 atoms, 48 k-points): from 4 s (bands at 14 k-points) to 8 s (bands at 59 k-points) on 16 vCPUs (AMD EPYC), summing to 18 s.", "PBE0 single point with band energies (30 atoms, 18 k-points, bands at 1 k-point): 19 s on 16 vCPUs (AMD EPYC).", "Together these used 47 vCPU-minutes."]}}